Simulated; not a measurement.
{"film": "amorphous In–Zn oxide (In:Zn = 1:3)", "defect": "none", "method": "Plane-wave PAW DFT in VASP 6.6.1, with the potentials In_d, Ga_d_GW, Zn, O and H, at 450 eV, in a periodic amorphous cell of about 72 metal atoms, made self-consistent at the one k-point (¼, ¼, ¼). Each run begins with a rough one in PBEsol, which in a charged cell gives a BRMIX warning, as it starts from neutral atoms. Every run is a single point at a structure that r²SCAN relaxed in our DFT code, in a cell that a learned potential had quenched. r²SCAN and LAK are meta-GGAs, and HSE06 is a screened hybrid. A shift is a core electron's binding energy, as XPS sees it, less its element's mean in the perfect cell. An initial-state shift has no hole, and is that of the depth of r²SCAN's 1s level, for the metals too. A shift with the hole comes from the cost in total energy of taking an electron from one atom's O 1s, In 3d, Ga 2p or Zn 2p shell and out of the cell, while the valence electrons relax, without spin, and the atoms and the other core electrons are held. That cost less the 1s level's depth is set against its mean over eight O, or two atoms of that metal, drawn at random from the perfect cell, and the difference is added to the initial-state shift. So a cell's drawn atoms of one element have the same mean shift in every method, and the methods' agreement on the metals is partly by construction. The crystals were relaxed in r²SCAN in VASP, and then run likewise. In, Ga and Zn count as bonded to O within 2.65, 2.35 and 2.5 Å, and to H within 2.45, 2.2 and 2.25, and H to O within 1.3.", "film's_making": "The film is modelled by 7 cubic, periodic and stoichiometric cells of 153 atoms, with no surface and no hydrogen of their own. A learned potential cooled each from a melt, at 30 K/ps from 1,900 to 700 K, at no pressure. Most compositions were cooled more slowly, but those like this one then tend to crystallise. 3 more of this film's cells were dropped for beginning to crystallise. r²SCAN relaxed the cells to zero pressure, though a cube keeps a shear stress of about 1 GPa, and aged them: it put a vacancy (neutral, and +2) or a proton at each O, or a hydride beside each metal atom, relaxed, undid that and relaxed again, and kept any form that was over 0.04 eV lower with no O–O or metal–metal bond. A wider search can still find lower ones. A sputtered or ALD film isn't made so, and its structure may differ.", "known_errors": "An initial-state shift can have the wrong sign beside a defect: in our first 450 or so defects, r²SCAN's hole added 0.4 to 1.0 eV at a hydroxyl, and took 0.3 to 1.0 eV from a metal with trapped electrons, 0.2 ± 0.1 from a hydride's metal and 0.1 ± 0.2 from an O beside a vacancy. Beside a charged defect that was alone, with no free carriers, the shifts would be roughly 0.2 eV higher for each positive charge and lower for each negative one, which can be 100% of them, and that isn't added. The few drawn atoms leave the zero of the shifts with a hole unsure by about 0.04 eV, or 8% of a shift of 0.5 eV. In five defects' cells, a cutoff of 600 eV or four k-points moved r²SCAN's shifts by at most 0.01 eV, or 2% of their mean size. Between gases, such shifts were within about 5% of those of PySCF with all electrons, though each metal had only two or three gases. No larger cell was tried, and no second code has repeated a film.", "lab_check": "Against hydroxyls' measured O 1s shifts in eight crystalline hydroxides and oxyhydroxides, r²SCAN's were 14% (0.16 eV) off on average, mostly too small, which passes our bar of 25%. LAK's and HSE06's were 12% off. In amorphous InGaZnO₄, ZnGa₂O₄ and ZnAl₂O₄, seven separations of O 1s from a metal's line, less the same in that metal's own oxide, were 92% (0.23 eV) off in r²SCAN, which misses that bar, though the sources themselves scatter by 0.1 to 0.3 eV. The shifts of metal–metal bonds in GaSe and InSe had the right sign and were 33% too small, but are too few for a test. No shift at a vacancy or a hydride was checked.", "series": "XPS shifts: perfect cells of amorphous In–Zn oxide (In:Zn = 1:3)", "cell": {"name": "cell 7", "atoms": "In18 Zn54 O81", "side_Å": 12.42, "film's_density_g/cm³": 6.03}, "atoms": [{"line": "In 3d of atom 2", "neighbours": "O at 2.11, 2.11, 2.16, 2.20, 2.31 and 2.55 Å; nearest metal Zn at 3.01 Å", "initial-state_shift_in_r²SCAN_eV": 0.43, "shift_with_the_hole_eV": {"r²SCAN": 0.42, "LAK": 0.43, "HSE06": 0.44}}, {"line": "In 3d of atom 17", "neighbours": "O at 2.09, 2.13, 2.20, 2.21, 2.28 and 2.47 Å; nearest metal Zn at 3.05 Å", "initial-state_shift_in_r²SCAN_eV": 0.1, "shift_with_the_hole_eV": {"r²SCAN": 0.1, "LAK": 0.1, "HSE06": 0.09}}, {"line": "Zn 2p of atom 35", "neighbours": "O at 1.86, 1.93, 2.01 and 2.48 Å; nearest metal Zn at 2.79 Å", "initial-state_shift_in_r²SCAN_eV": 0.74, "shift_with_the_hole_eV": {"r²SCAN": 0.62, "LAK": 0.62, "HSE06": 0.64}}, {"line": "Zn 2p of atom 42", "neighbours": "O at 2.04, 2.07, 2.09, 2.12 and 2.12 Å; nearest metal Zn at 2.99 Å", "initial-state_shift_in_r²SCAN_eV": -0.14, "shift_with_the_hole_eV": {"r²SCAN": -0.03, "LAK": -0.02, "HSE06": -0.04}}, {"line": "O 1s of atom 75", "neighbours_(and_how_many_O_each_metal_has)": "Zn at 1.89 Å (4 O), In at 2.06 Å (4 O), In at 2.30 Å (6 O), Zn at 2.43 Å (5 O)", "initial-state_shift_in_r²SCAN_eV": 0.08, "shift_with_the_hole_eV": {"r²SCAN": -0.11, "LAK": -0.09, "HSE06": -0.09}}, {"line": "O 1s of atom 82", "neighbours_(and_how_many_O_each_metal_has)": "Zn at 1.96 Å (4 O), Zn at 2.01 Å (4 O), Zn at 2.03 Å (4 O), In at 2.14 Å (5 O)", "initial-state_shift_in_r²SCAN_eV": 0.51, "shift_with_the_hole_eV": {"r²SCAN": 0.51, "LAK": 0.51, "HSE06": 0.51}}, {"line": "O 1s of atom 88", "neighbours_(and_how_many_O_each_metal_has)": "Zn at 1.95 Å (4 O), In at 2.09 Å (5 O), In at 2.16 Å (6 O), In at 2.32 Å (6 O)", "initial-state_shift_in_r²SCAN_eV": 0.22, "shift_with_the_hole_eV": {"r²SCAN": 0.2, "LAK": 0.21, "HSE06": 0.23}}, {"line": "O 1s of atom 92", "neighbours_(and_how_many_O_each_metal_has)": "Zn at 1.96 Å (4 O), Zn at 2.01 Å (4 O), Zn at 2.12 Å (5 O), In at 2.13 Å (5 O)", "initial-state_shift_in_r²SCAN_eV": 0.48, "shift_with_the_hole_eV": {"r²SCAN": 0.47, "LAK": 0.48, "HSE06": 0.48}}, {"line": "O 1s of atom 100", "neighbours_(and_how_many_O_each_metal_has)": "Zn at 1.92 Å (4 O), Zn at 1.94 Å (5 O), In at 2.12 Å (5 O), In at 2.23 Å (6 O)", "initial-state_shift_in_r²SCAN_eV": 0.11, "shift_with_the_hole_eV": {"r²SCAN": 0.18, "LAK": 0.17, "HSE06": 0.18}}, {"line": "O 1s of atom 113", "neighbours_(and_how_many_O_each_metal_has)": "Zn at 1.90 Å (4 O), Zn at 1.95 Å (4 O), Zn at 1.97 Å (4 O), Zn at 2.05 Å (4 O)", "initial-state_shift_in_r²SCAN_eV": -0.04, "shift_with_the_hole_eV": {"r²SCAN": 0.04, "LAK": 0.02, "HSE06": -0.01}}, {"line": "O 1s of atom 133", "neighbours_(and_how_many_O_each_metal_has)": "Zn at 1.93 Å (4 O), Zn at 1.98 Å (4 O), Zn at 2.03 Å (4 O), In at 2.25 Å (5 O)", "initial-state_shift_in_r²SCAN_eV": 0.51, "shift_with_the_hole_eV": {"r²SCAN": 0.46, "LAK": 0.46, "HSE06": 0.45}}, {"line": "O 1s of atom 149", "neighbours_(and_how_many_O_each_metal_has)": "Zn at 1.90 Å (4 O), Zn at 1.95 Å (4 O), Zn at 2.01 Å (4 O), In at 2.16 Å (5 O)", "initial-state_shift_in_r²SCAN_eV": 0.12, "shift_with_the_hole_eV": {"r²SCAN": 0.25, "LAK": 0.23, "HSE06": 0.24}}], "initial-state_shifts_of_all_its_atoms_in_r²SCAN_eV": {"In": {"atoms": 18, "standard_deviation": 0.31, "least": -0.7, "most": 0.43, "mean_by_neighbours,_where_three_or_more_have_them": {"the 10 with 5 O": -0.04, "the 7 with 6 O": 0.03}}, "Zn": {"atoms": 54, "standard_deviation": 0.29, "least": -0.66, "most": 0.91, "mean_by_neighbours,_where_three_or_more_have_them": {"the 45 with 4 O": -0.01, "the 8 with 5 O": -0.06}}, "O": {"atoms": 81, "standard_deviation": 0.31, "least": -0.8, "most": 0.6, "mean_by_neighbours,_where_three_or_more_have_them": {"the 14 with In2Zn2": 0.17, "the 8 with In3Zn": -0.1, "the 4 with InZn2": -0.39, "the 33 with InZn3": 0.04, "the 17 with Zn4": 0.0}}}, "mean_binding_energy_of_O_1s_less_a_metal_line's,_less_the_same_in_its_crystalline_oxide_eV": {"In 3d, against In₂O₃": {"r²SCAN": 0.01, "LAK": -0.03, "HSE06": -0.04}, "Zn 2p, against ZnO": {"r²SCAN": -0.46, "LAK": -0.5, "HSE06": -0.43}}, "mean_seconds_for_one_hole_on_16_vCPUs,_with_the_last_two_starting_from_r²SCAN's_orbitals": {"the start in PBEsol": 187, "r²SCAN": 326, "LAK": 518, "HSE06": 1935}, "run_times": ["r²SCAN ground state, with core levels and field gradients, in VASP (153 atoms): 355 s on 16 vCPUs (Intel Xeon).", "single points with a core hole in r²SCAN, then LAK, then HSE06, in VASP, 12 runs (153 atoms): 1,978 to 4,021 s each on 16 vCPUs (AMD EPYC, Intel Xeon).", "LAK ground state, with core levels and field gradients, in VASP (153 atoms): 480 s on 16 vCPUs (Intel Xeon).", "HSE06 ground state, with core levels and field gradients, in VASP (153 atoms): 2,401 s on 16 vCPUs (Intel Xeon)."]}